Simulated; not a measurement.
{"fragment": "CH3C(O)O", "formula": "C2H3O2", "face": "Ru(10-11)", "about": "Part of a network of reactions for the thermal atomic layer deposition of Ru on itself. The slab was cut from the crystal at rev-vdW-DF2's lattice (a = 2.711, c = 4.276 Å), and is 6.5 Å thick, with its lowest 50% of atoms held. In rev-vdW-DF2 its surface energy is 10% above that of the lowest face that was tried, (0001). In rev-vdW-DF2's tests of this slab with Cl, CO and an adatom, a finer k-mesh than the energies' moved an energy of adsorption by up to 0.02 eV (1.0%), a wider cell (where the site was the same) by 0.008 eV (0.4%), and more held layers by 0.09 eV (4.8%), where the percentages are of those energies' mean size.", "method": "Plane-wave PAW DFT. rev-vdW-DF2 made the structures and vibrations, from starts that learned potentials proposed, and r²SCAN+rVV10, optB88-vdW and RPBE are single points on those structures. optB88-vdW is close kin to rev-vdW-DF2, so their agreement shows little, and RPBE has no dispersion, so it binds large fragments too weakly. A star marks what is adsorbed. Each fragment is alone in its cell on a clean face, where a film that grows is crowded and rough. Energies are electronic, with no zero-point energy unless they say so. The slab is Ru56, with its lowest 28 atoms held, in a cell of 0.93 nm² by 25 Å, with a dipole correction. Its k-mesh is 2×2 shifted for structures and 3×3 for energies, which are extrapolated from a Gaussian smearing of 0.2 eV. Each energy had a search for lower electronic states. rev-vdW-DF2's also tested for a magnet, and the other methods have spin only where it found one. Free molecules and solids were relaxed in rev-vdW-DF2 too, in cells and meshes of their own, and each method has one cutoff for them and the slab. Atoms count as bonded within 1.22 times the sum of their covalent radii plus 0.1 Å, and hollows of different stacking aren't told apart. Wavenumbers are with the slab held still, so by the reduced mass the stretch of a bond to one of its atoms is too low, by up to about half where that atom is much the lighter.", "search": "The learned potential PET-MAD relaxed 112 starts, which were made by docking it at random sites. It then tried 64 changes to the lowest. Another learned potential relaxed 144 more starts. DFT relaxed 4 of the proposed structures.", "known_errors": ["Against 9 binding energies of H, O and small molecules on Ru, Rh and Ir, derived from measurements, the mean absolute error was 0.33 eV (29% of the mean size) in rev-vdW-DF2, 0.49 (43%) in r²SCAN+rVV10, 0.33 (29%) in optB88-vdW and 0.29 (25%) in RPBE. In rev-vdW-DF2, all of them were too strong. RPBE's error is mostly that of NH₃ and two alkanes, which it binds too weakly or not at all. In rev-vdW-DF2, 7 differences between them of over 0.2 eV (0.61 on average) were 25% off, and 100% had the right sign. So rev-vdW-DF2 missed our pass mark (0.2 eV and 25%, with differences under 50% off and 85% right in sign). Trends between faces are barely tested. No measured case had a halogen, a precursor or a large ligand, or was on Mo or a compound.", "A random 75 early fragments were searched again, about three times as hard and from another seed. In rev-vdW-DF2 that found a state over 0.1 eV lower (3% of a mean formation energy) in 6 of them, by at most 0.8 eV. The larger ones among them had had about 50 to 65 starts on PET-MAD, where later ones have 112."], "first_starts_that_became_something_else_on_PET-MAD": {"CH3* + CO2*": 1}, "formation_energy_eV": {"reaction": "2 CH4(g) + 2 H2O(g) → CH3C(O)O* + 4.5 H2(g)", "rev-vdW-DF2": 0.81, "r²SCAN+rVV10": 0.94, "optB88-vdW": 0.65, "RPBE": 1.83, "range": "1.18 eV, 112% of their mean size (0.29 eV without RPBE)", "signs": "agree"}, "in_rev-vdW-DF2": {"bonded": "O to 1 Ru (×2)", "bonds_to_the_slab_Å": {"O6–Ru(s)": [2.07], "O7–Ru(s)": [2.06]}, "own_bonds_Å": {"C1–H2": 1.09, "C1–H3": 1.1, "C1–H4": 1.1, "C1–C5": 1.5, "C5–O6": 1.27, "C5–O7": 1.27}, "bader_charge_e": -0.55, "bader_charges_e": {"C1": 0.03, "H2": 0.04, "H3": 0.04, "H4": 0.04, "C5": 1.53, "O6": -1.12, "O7": -1.12}, "work_function_eV": {"clean": 5.2, "with_it": 4.55}, "d_band_centre_of_the_bonded_atoms_when_clean_eV": -1.37, "largest_move_of_a_slab_atom_Å": 0.09, "wavenumbers_cm-1": "45 51 112 116 132 217 287 535 581 643 927 1006 1019 1337 1377 1399 1429 1459 2959 3028 3073", "poses_and_their_eV_above_it_on_the_structures_mesh": [["O to 1 Ru (×2)", 0.0], ["O to 2 Ru (×2)", 0.11], ["O to 1 Ru (×2)", 0.12], ["O to 1 Ru; O to 2 Ru", 0.17]], "structure_Å": "C1 0.00 0.00 4.21; H2 -0.27 0.98 4.63; H3 1.04 -0.23 4.49; H4 -0.63 -0.79 4.63; C5 -0.11 0.01 2.72; O6 -0.12 1.14 2.12; O7 -0.14 -1.12 2.12; Ru(s) -0.23 1.38 0.07; Ru(s) -0.23 -1.37 0.07"}, "run_times": ["a search for a fragment's poses with the learned potential PET-MAD (63 atoms): 345 s on 16 vCPUs (AMD EPYC).", "relaxations with a learned potential, and not DFT (63 atoms): 23 s on one shared H100.", "rev-vdW-DF2 relaxation of a slab, 5 runs (56 to 63 atoms): 27 to 180 s each on 16 vCPUs (AMD EPYC).", "rev-vdW-DF2 single point on a slab, with a search for lower electronic states, 3 runs (56 to 63 atoms): 19 to 615 s each on 16 vCPUs (AMD EPYC, Intel Xeon).", "r²SCAN+rVV10 single point on a slab, with a search for lower electronic states, 2 runs (56 to 63 atoms): 107 to 225 s each on 16 vCPUs (AMD EPYC).", "optB88-vdW single point on a slab, with a search for lower electronic states, 2 runs (56 to 63 atoms): 68 to 154 s each on 16 vCPUs (Intel Xeon).", "RPBE single point on a slab, with a search for lower electronic states, 2 runs (56 to 63 atoms): 29 to 80 s each on 16 vCPUs (AMD EPYC, Intel Xeon).", "rev-vdW-DF2 force constants of an adsorbate by finite differences in the DFT code, 2 runs (63 atoms): 233 to 544 s each on 16 vCPUs (AMD EPYC, Intel Xeon)."]}